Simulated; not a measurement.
{"formula": "Tl3La2AcS6", "space_group": "C2/m", "property": "orbital make-up of the electronic states", "method": {"name": "r²SCAN+rVV10, with Löwdin's projections of the states", "program": "our DFT code", "known_error": "In our tests on 61 crystals, our DFT code and VASP agreed within 0.05 eV on a centre and 1 point on a share nine times in ten, but another choice of orbitals often changes a share by 10 to 60% of itself, and typically moves a centre by 0.1 eV, or by 0.3 for an early metal's d and 0.7 for a metal's p."}, "notes": ["Our DFT code projects the states on free atoms' orbitals, made orthogonal by Löwdin's method, and our own script averages over energy, so counts and shares are approximate.", "A shell's centre is the mean energy of the middle 80% of its filled states, over all its element's atoms, and its marks are the means around their 10% and 90% points. Its count includes its share of the bonds, so a formally empty shell has one too.", "Energies are from the valence-band top, and states are counted down to −12 eV, or −17 for Tl 6s, Tl 6p, La 5d, Ac 6d and S 3p. A shell may have gaps between its marks, so its centre is a mean and needn't be a level. Weight in a distant band can pull a mark far out, and the centre too.", "The shares of the highest filled and the lowest empty state are means over any states that are degenerate with them. Those within 0.3 eV can differ, since a flatter band nearby can outweigh that state.", "The rest of the states lies in shells that aren't named, such as most elements' outer s, or in no orbital, as between the atoms. Most metals' empty p shells aren't projected on, so their neighbours' counts and shares take in part of that weight.", "The d shells of La and Ac are wide enough to take in part of the neighbours' states, so their weight in the filled states can be too high.", "The f shell of La is empty in the free atom, so its count is mixed in from other states, and its weight in the filled states depends much on the projection.", "The f shell of Ac is empty in the free atom, so its count is mixed in from other states, and its weight in the filled states depends much on the projection.", "r²SCAN puts the empty f levels of La too low, so their share of the lowest empty states can be too high.", "These states are calculated without spin–orbit coupling, which would split Tl 6p.", "The remaining notes are on the crystal's structure and ground state.", "The gap in r²SCAN+rVV10 is typically 20 to 30% too narrow, by our tests."], "structure": {"cell": {"a": 7.461, "b": 12.917, "c": 7.754, "beta": 108.69}, "sites": [["Tl", "2a", 0, 0, 0], ["Tl", "4g", 0, 0.3335, 0], ["La", "4h", 0, 0.1666, 0.5], ["Ac", "2d", 0, 0.5, 0.5], ["S", "4i", 0.2282, 0, 0.709], ["S", "8j", 0.2411, 0.3293, 0.7113]], "relaxed_in": "r²SCAN+rVV10", "starting_structure": "a calculated one from the Alexandria database"}, "values": {"filled_shells": {"Tl 6s": {"electrons_per_atom": 1.9, "centre_eV": -4.17, "lower_mark_eV": -5.4, "upper_mark_eV": -0.8}, "Tl 6p": {"electrons_per_atom": 0.9, "centre_eV": null, "lower_mark_eV": null, "upper_mark_eV": -1.6}, "La 5d": {"electrons_per_atom": 1.7, "centre_eV": null, "lower_mark_eV": null, "upper_mark_eV": -1.2}, "La 4f": {"electrons_per_atom": 0.2, "centre_eV": -1.53, "lower_mark_eV": -4.8, "upper_mark_eV": -0.7}, "Ac 6d": {"electrons_per_atom": 1.8, "centre_eV": null, "lower_mark_eV": null, "upper_mark_eV": -1.3}, "Ac 5f": {"electrons_per_atom": 0.5, "centre_eV": -3.11, "lower_mark_eV": -11.2, "upper_mark_eV": -1.0}, "S 3p": {"electrons_per_atom": 4.7, "centre_eV": -1.98, "lower_mark_eV": -3.5, "upper_mark_eV": -1.0}}, "shares_within_0.3_eV_of_the_valence_band_top_percent": {"S 3p": 68, "Tl 6s": 20, "La 4f": 5, "Ac 5f": 2, "La 5d": 1, "Tl 6p": 1, "the rest": 3}, "shares_within_0.3_eV_of_the_conduction_band_bottom_percent": {"La 5d": 32, "Ac 6d": 17, "Tl 6p": 16, "La 4f": 14, "S 3p": 10, "Ac 5f": 1, "the rest": 9}, "shares_of_the_highest_filled_state_percent": {"S 3p": 69, "Tl 6s": 21, "La 4f": 6, "Ac 5f": 3, "the rest": 2}, "shares_of_the_lowest_empty_state_percent": {"La 5d": 36, "Ac 6d": 16, "Tl 6p": 15, "S 3p": 12, "La 4f": 6, "Ac 5f": 2, "the rest": 13}}, "ground_state": {"method": "r²SCAN+rVV10", "program": "our DFT code", "energy_above_hull_meV_per_atom": 22, "magnetic_order": "none"}, "notes_on_the_results": {"notes": ["Part of Tl 6p lies far down, among the s bands, which pull its lower mark down to −12.1 eV, and can pull its centre too, which comes out at −3.96 eV, so neither is given as a value.", "Part of La 5d lies far down, among the s bands, which pull its lower mark down to −11.7 eV, and can pull its centre too, which comes out at −3.39 eV, so neither is given as a value.", "Part of Ac 6d lies far down, among the s bands, which pull its lower mark down to −11.9 eV, and can pull its centre too, which comes out at −4.04 eV, so neither is given as a value."]}, "run_times": {"this_property": ["Our DFT code, r²SCAN+rVV10 single point with density of states (12 atoms, 4×4×4 k-mesh, 648-point k-mesh for the density of states): 40 s on 16 vCPUs (Intel Xeon)."]}}